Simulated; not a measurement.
{"material": "amorphous Si₀.₉Zr₀.₁O₁.₂₂N₀.₅₂ on 4H-SiC", "family": "amorphous insulators on GaN and silicon carbide", "design": {"channel": "4H-SiC", "host": "Si", "guest": "Zr", "share": 0.1, "nitrogen": 0.3}, "what": "one periodic stack of amorphous Si₀.₉Zr₀.₁O₁.₂₂N₀.₅₂ and 4H-SiC(0001), with two interfaces", "formula": "Zr4C120H24N24O56Si156", "method": "Quenched from the melt with the learned potential PET-MAD, and partly relaxed in r²SCAN with the channel's inner planes held. The barriers use this stack's line-up, HSE06 edges for the channel, and dielectric-dependent PBE0 edges for the vibrating glass. The channel is two mirrored halves, whose backs are capped with hydrogen and face each other across a gap.", "check_against_measurements": {"summary": "Barriers for holes were compared with 18 photoemission values from three groups, mostly of simple oxides on GaN. A change of insulator within one group's values was 0.63 eV off, against 1.03 eV for predicting no change, but among the metal oxides alone it was hardly better than predicting no change. Barriers for electrons failed the same check (1.6 eV off, no better than no change), and oxynitrides, the interface's own dipole and the other properties are unchecked.", "properties": {"barrier for holes": {"bar": "missed, with an error in a change of 0.63 eV, where 0.5 was allowed and predicting no change gives 1.03", "least_change_taken_as_resolved": "0.65 eV"}}, "failed": {"barrier for electrons": "an error in a change of 1.63 eV, against a bar of 0.50 and 1.60 for predicting no change"}}, "known_limit": "Against 12 measured cases on GaN and SiC, ten of this method's conduction edges were within about 0.8 eV, as often high as low. MgO's was about 3 eV too low, and that of an oxide of Al and Ti 1.5 eV too high. So a change in the barrier for electrons between insulators was no better than predicting none.", "caveats": ["By our own rule, a cell is partly crystallised if its cations' strongest Bragg peak is over half a perfect crystal's. Glassy ones have 0.15 to 0.4 of it, and some lie between.", "The hybrid's gaps of these glasses can miss those of real films by about 2 eV either way. Silica's is 9.9 eV against a measured 8.9 (Afanas'ev and Stesmans, 2000), and MgO's barriers on GaN are 2.3 eV for holes and 0.1 for electrons, against a measured 1.2 and 2.8 (Supardan and colleagues, 2019)."], "against_photoemission": "This very pair wasn't compared. In the check's SiO₂ on 4H-SiC, the insulator's conduction edge over the channel's valence edge is 0.13 eV above one group's measured value, and the barrier for holes is 0.88 eV above one group's measured value. Nitrogen moves the valence edge, and this design may miss by another amount.", "quench_ps": 13.8, "partly_crystallised": false, "strongest_bragg_peak_of_the_cations": 0.16, "barriers_ev": {"electrons": 2.916, "holes": 0.64}, "r2scan_gap_at_one_k_point_ev": 1.784, "largest_force_left_ev_angstrom": 0.054, "structure_from_learned_potential": {"lattice_angstrom": [[9.228, 5.328, 0.0], [-9.228, 5.328, 0.0], [0.0, 0.0, 44.814]], "sites_fractional": [["Si", 0.0038, 0.4965, 0.6107], ["Si", 0.1636, 0.8252, 0.615], ["Si", 0.9933, 0.9965, 0.6117], ["Si", 0.1597, 0.3301, 0.6099], ["Si", 0.341, 0.6745, 0.6111], ["Si", 0.3315, 0.166, 0.6117], ["Si", 0.4942, 0.4965, 0.6095], ["Si", 0.6645, 0.8305, 0.6087], ["Si", 0.4995, 0.0089, 0.6101], ["Si", 0.6753, 0.3449, 0.612], ["Si", 0.8318, 0.6694, 0.6121], ["Si", 0.8218, 0.1593, 0.6115], ["C", 0.1692, 0.666, 0.5982], ["C", 0.3265, 0.9967, 0.5991], ["C", 0.1642, 0.1641, 0.5979], ["C", 0.3296, 0.5009, 0.5968], ["C", 0.5024, 0.8411, 0.5964], ["C", 0.501, 0.3316, 0.5978], ["C", 0.6635, 0.6626, 0.5966], ["C", 0.8305, 0.999, 0.5968], ["C", 0.6663, 0.1737, 0.5969], ["C", 0.8398, 0.5064, 0.5977], ["C", 0.0008, 0.8331, 0.5988], ["C", 0.9923, 0.3257, 0.5971], ["Si", 0.1671, 0.6669, 0.5556], ["Si", 0.3311, 0.999, 0.5558], ["Si", 0.1661, 0.1658, 0.5553], ["Si", 0.3325, 0.5006, 0.5549], ["Si", 0.5004, 0.8349, 0.5547], ["Si", 0.5004, 0.3326, 0.5553], ["Si", 0.6663, 0.6656, 0.5548], ["Si", 0.8331, 0.0003, 0.5549], ["Si", 0.667, 0.1684, 0.555], ["Si", 0.8345, 0.5014, 0.5554], ["Si", 0.0007, 0.8331, 0.556], ["Si", 0.9983, 0.3316, 0.555], ["C", 0.1667, 0.5, 0.5414], ["C", 0.3333, 0.8333, 0.5414], ["C", 0.1667, 1.0, 0.5414], ["C", 0.3333, 0.3333, 0.5414], ["C", 0.5, 0.6667, 0.5414], ["C", 0.5, 0.1667, 0.5414], ["C", 0.6667, 0.5, 0.5414], ["C", 0.8333, 0.8333, 0.5414], ["C", 0.6667, 1.0, 0.5414], ["C", 0.8333, 0.3333, 0.5414], ["C", 0.0, 0.6667, 0.5414], ["C", 0.0, 0.1667, 0.5414], ["Si", 0.1667, 0.5, 0.4991], ["Si", 0.3333, 0.8333, 0.4991], ["Si", 0.1667, 1.0, 0.4991], ["Si", 0.3333, 0.3333, 0.4991], ["Si", 0.5, 0.6667, 0.4991], ["Si", 0.5, 0.1667, 0.4991], ["Si", 0.6667, 0.5, 0.4991], ["Si", 0.8333, 0.8333, 0.4991], ["Si", 0.6667, 1.0, 0.4991], ["Si", 0.8333, 0.3333, 0.4991], ["Si", 0.0, 0.6667, 0.4991], ["Si", 0.0, 0.1667, 0.4991], ["C", 0.1667, 0.6667, 0.4851], ["C", 0.3333, 0.0, 0.4851], ["C", 0.1667, 0.1667, 0.4851], ["C", 0.3333, 0.5, 0.4851], ["C", 0.5, 0.8333, 0.4851], ["C", 0.5, 0.3333, 0.4851], ["C", 0.6667, 0.6667, 0.4851], ["C", 0.8333, 0.0, 0.4851], ["C", 0.6667, 0.1667, 0.4851], ["C", 0.8333, 0.5, 0.4851], ["C", 0.0, 0.8333, 0.4851], ["C", 0.0, 0.3333, 0.4851], ["Si", 0.1667, 0.6667, 0.4429], ["Si", 0.3333, 0.0, 0.4429], ["Si", 0.1667, 0.1667, 0.4429], ["Si", 0.3333, 0.5, 0.4429], ["Si", 0.5, 0.8333, 0.4429], ["Si", 0.5, 0.3333, 0.4429], ["Si", 0.6667, 0.6667, 0.4429], ["Si", 0.8333, 0.0, 0.4429], ["Si", 0.6667, 0.1667, 0.4429], ["Si", 0.8333, 0.5, 0.4429], ["Si", 0.0, 0.8333, 0.4429], ["Si", 0.0, 0.3333, 0.4429], ["C", 1.0, 0.5, 0.429], ["C", 0.1667, 0.8333, 0.429], ["C", 0.0, 0.0, 0.429], ["C", 0.1667, 0.3333, 0.429], ["C", 0.3333, 0.6667, 0.429], ["C", 0.3333, 0.1667, 0.429], ["C", 0.5, 0.5, 0.429], ["C", 0.6667, 0.8333, 0.429], ["C", 0.5, 1.0, 0.429], ["C", 0.6667, 0.3333, 0.429], ["C", 0.8333, 0.6667, 0.429], ["C", 0.8333, 0.1667, 0.429], ["Si", 1.0, 0.5, 0.3868], ["Si", 0.1667, 0.8333, 0.3868], ["Si", 0.0, 0.0, 0.3868], ["Si", 0.1667, 0.3333, 0.3868], ["Si", 0.3333, 0.6667, 0.3868], ["Si", 0.3333, 0.1667, 0.3868], ["Si", 0.5, 0.5, 0.3868], ["Si", 0.6667, 0.8333, 0.3868], ["Si", 0.5, 1.0, 0.3868], ["Si", 0.6667, 0.3333, 0.3868], ["Si", 0.8333, 0.6667, 0.3868], ["Si", 0.8333, 0.1667, 0.3868], ["C", 0.1667, 0.6667, 0.3727], ["C", 0.3333, 0.0, 0.3727], ["C", 0.1667, 0.1667, 0.3727], ["C", 0.3333, 0.5, 0.3727], ["C", 0.5, 0.8333, 0.3727], ["C", 0.5, 0.3333, 0.3727], ["C", 0.6667, 0.6667, 0.3727], ["C", 0.8333, 0.0, 0.3727], ["C", 0.6667, 0.1667, 0.3727], ["C", 0.8333, 0.5, 0.3727], ["C", 0.0, 0.8333, 0.3727], ["C", 0.0, 0.3333, 0.3727], ["H", 0.1667, 0.6667, 0.3488], ["H", 0.3333, 0.0, 0.3488], ["H", 0.1667, 0.1667, 0.3488], ["H", 0.3333, 0.5, 0.3488], ["H", 0.5, 0.8333, 0.3488], ["H", 0.5, 0.3333, 0.3488], ["H", 0.6667, 0.6667, 0.3488], ["H", 0.8333, 0.0, 0.3488], ["H", 0.6667, 0.1667, 0.3488], ["H", 0.8333, 0.5, 0.3488], ["H", 0.0, 0.8333, 0.3488], ["H", 0.0, 0.3333, 0.3488], ["Si", 0.9917, 0.5017, 0.0004], ["Si", 0.1645, 0.8289, 0.9981], ["Si", 0.0045, 0.0145, 0.9971], ["Si", 0.176, 0.3414, 0.0024], ["Si", 0.3309, 0.6719, 0.0001], ["Si", 0.3348, 0.1676, 0.0028], ["Si", 0.5052, 0.5083, 0.0006], ["Si", 0.6699, 0.8379, 0.0027], ["Si", 0.4973, 0.0026, 0.9964], ["Si", 0.6641, 0.3387, 0.9989], ["Si", 0.8337, 0.6694, 0.0015], ["Si", 0.83, 0.1664, 0.9984], ["C", 0.1629, 0.6661, 0.0142], ["C", 0.3318, 0.9976, 0.013], ["C", 0.1686, 0.1712, 0.0148], ["C", 0.3381, 0.5089, 0.0147], ["C", 0.5, 0.8387, 0.0129], ["C", 0.4991, 0.3376, 0.0143], ["C", 0.6683, 0.6704, 0.0159], ["C", 0.8373, 0.0064, 0.0139], ["C", 0.6644, 0.1687, 0.0118], ["C", 0.8301, 0.5016, 0.0158], ["C", 0.0034, 0.8423, 0.0114], ["C", 0.0011, 0.3352, 0.0117], ["Si", 0.1657, 0.6666, 0.0563], ["Si", 0.3332, 0.9988, 0.0558], ["Si", 0.1663, 0.1667, 0.0568], ["Si", 0.3345, 0.5019, 0.0568], ["Si", 0.4997, 0.8348, 0.0558], ["Si", 0.5006, 0.3347, 0.0564], ["Si", 0.6667, 0.6665, 0.0571], ["Si", 0.8348, 0.0014, 0.0562], ["Si", 0.6658, 0.1665, 0.0552], ["Si", 0.8325, 0.5001, 0.0568], ["Si", 0.0012, 0.8357, 0.0552], ["Si", 0.9997, 0.3335, 0.0557], ["C", 0.1667, 0.5, 0.0701], ["C", 0.3333, 0.8333, 0.0701], ["C", 0.1667, 1.0, 0.0701], ["C", 0.3333, 0.3333, 0.0701], ["C", 0.5, 0.6667, 0.0701], ["C", 0.5, 0.1667, 0.0701], ["C", 0.6667, 0.5, 0.0701], ["C", 0.8333, 0.8333, 0.0701], ["C", 0.6667, 1.0, 0.0701], ["C", 0.8333, 0.3333, 0.0701], ["C", 0.0, 0.6667, 0.0701], ["C", 0.0, 0.1667, 0.0701], ["Si", 0.1667, 0.5, 0.1124], ["Si", 0.3333, 0.8333, 0.1124], ["Si", 0.1667, 1.0, 0.1124], ["Si", 0.3333, 0.3333, 0.1124], ["Si", 0.5, 0.6667, 0.1124], ["Si", 0.5, 0.1667, 0.1124], ["Si", 0.6667, 0.5, 0.1124], ["Si", 0.8333, 0.8333, 0.1124], ["Si", 0.6667, 1.0, 0.1124], ["Si", 0.8333, 0.3333, 0.1124], ["Si", 0.0, 0.6667, 0.1124], ["Si", 0.0, 0.1667, 0.1124], ["C", 0.1667, 0.6667, 0.1264], ["C", 0.3333, 0.0, 0.1264], ["C", 0.1667, 0.1667, 0.1264], ["C", 0.3333, 0.5, 0.1264], ["C", 0.5, 0.8333, 0.1264], ["C", 0.5, 0.3333, 0.1264], ["C", 0.6667, 0.6667, 0.1264], ["C", 0.8333, 0.0, 0.1264], ["C", 0.6667, 0.1667, 0.1264], ["C", 0.8333, 0.5, 0.1264], ["C", 0.0, 0.8333, 0.1264], ["C", 0.0, 0.3333, 0.1264], ["Si", 0.1667, 0.6667, 0.1686], ["Si", 0.3333, 0.0, 0.1686], ["Si", 0.1667, 0.1667, 0.1686], ["Si", 0.3333, 0.5, 0.1686], ["Si", 0.5, 0.8333, 0.1686], ["Si", 0.5, 0.3333, 0.1686], ["Si", 0.6667, 0.6667, 0.1686], ["Si", 0.8333, 0.0, 0.1686], ["Si", 0.6667, 0.1667, 0.1686], ["Si", 0.8333, 0.5, 0.1686], ["Si", 0.0, 0.8333, 0.1686], ["Si", 0.0, 0.3333, 0.1686], ["C", 1.0, 0.5, 0.1825], ["C", 0.1667, 0.8333, 0.1825], ["C", 0.0, 0.0, 0.1825], ["C", 0.1667, 0.3333, 0.1825], ["C", 0.3333, 0.6667, 0.1825], ["C", 0.3333, 0.1667, 0.1825], ["C", 0.5, 0.5, 0.1825], ["C", 0.6667, 0.8333, 0.1825], ["C", 0.5, 1.0, 0.1825], ["C", 0.6667, 0.3333, 0.1825], ["C", 0.8333, 0.6667, 0.1825], ["C", 0.8333, 0.1667, 0.1825], ["Si", 1.0, 0.5, 0.2247], ["Si", 0.1667, 0.8333, 0.2247], ["Si", 0.0, 0.0, 0.2247], ["Si", 0.1667, 0.3333, 0.2247], ["Si", 0.3333, 0.6667, 0.2247], ["Si", 0.3333, 0.1667, 0.2247], ["Si", 0.5, 0.5, 0.2247], ["Si", 0.6667, 0.8333, 0.2247], ["Si", 0.5, 1.0, 0.2247], ["Si", 0.6667, 0.3333, 0.2247], ["Si", 0.8333, 0.6667, 0.2247], ["Si", 0.8333, 0.1667, 0.2247], ["C", 0.1667, 0.6667, 0.2388], ["C", 0.3333, 0.0, 0.2388], ["C", 0.1667, 0.1667, 0.2388], ["C", 0.3333, 0.5, 0.2388], ["C", 0.5, 0.8333, 0.2388], ["C", 0.5, 0.3333, 0.2388], ["C", 0.6667, 0.6667, 0.2388], ["C", 0.8333, 0.0, 0.2388], ["C", 0.6667, 0.1667, 0.2388], ["C", 0.8333, 0.5, 0.2388], ["C", 0.0, 0.8333, 0.2388], ["C", 0.0, 0.3333, 0.2388], ["H", 0.1667, 0.6667, 0.2627], ["H", 0.3333, 0.0, 0.2627], ["H", 0.1667, 0.1667, 0.2627], ["H", 0.3333, 0.5, 0.2627], ["H", 0.5, 0.8333, 0.2627], ["H", 0.5, 0.3333, 0.2627], ["H", 0.6667, 0.6667, 0.2627], ["H", 0.8333, 0.0, 0.2627], ["H", 0.6667, 0.1667, 0.2627], ["H", 0.8333, 0.5, 0.2627], ["H", 0.0, 0.8333, 0.2627], ["H", 0.0, 0.3333, 0.2627], ["N", 0.8247, 0.676, 0.6507], ["O", 0.2126, 0.5181, 0.688], ["O", 0.3046, 0.5006, 0.9146], ["N", 0.9648, 0.2456, 0.8234], ["O", 0.8211, 0.1462, 0.9619], ["O", 0.496, 0.0489, 0.8529], ["Si", 0.8981, 0.8407, 0.6711], ["N", 0.417, 0.7624, 0.8264], ["N", 0.7925, 0.6577, 0.861], ["N", 0.033, 0.0752, 0.9579], ["Si", 0.1328, 0.4385, 0.9077], ["N", 0.4965, 0.1452, 0.9065], ["Si", 0.4163, 0.9243, 0.8281], ["O", 0.1993, 0.2321, 0.8378], ["N", 0.6838, 0.7515, 0.8141], ["Si", 0.9945, 0.3959, 0.8469], ["Si", 0.524, 0.7701, 0.6679], ["O", 0.5056, 0.0422, 0.6461], ["Si", 0.353, 0.5262, 0.9489], ["Si", 0.5281, 0.6985, 0.8362], ["Si", 0.2278, 0.6835, 0.8155], ["O", 0.3441, 0.3585, 0.6953], ["O", 0.8771, 0.4355, 0.8606], ["N", 0.6799, 0.4713, 0.7025], ["O", 0.6472, 0.297, 0.7952], ["O", 0.0147, 0.4757, 0.6466], ["N", 0.1584, 0.3228, 0.6485], ["N", 0.254, 0.6906, 0.7757], ["O", 0.9516, 0.3047, 0.6937], ["Si", 0.56, 0.3743, 0.7802], ["O", 0.2454, 0.0079, 0.8745], ["O", 0.1639, 0.7977, 0.9618], ["O", 0.4622, 0.4702, 0.6455], ["N", 0.3003, 0.8411, 0.9095], ["O", 0.9584, 0.5012, 0.9647], ["O", 0.4456, 0.2717, 0.8561], ["Si", 0.6881, 0.6937, 0.9509], ["Si", 0.2017, 0.8373, 0.8756], ["Si", 0.3469, 0.5176, 0.7036], ["O", 0.8746, 0.0569, 0.7303], ["O", 0.3281, 0.1677, 0.9662], ["O", 0.9512, 0.6021, 0.6904], ["Si", 0.6297, 0.6841, 0.779], ["O", 0.478, 0.9953, 0.9598], ["Si", 0.8411, 0.795, 0.8339], ["N", 0.2312, 0.8216, 0.837], ["O", 0.6528, 0.1045, 0.7546], ["O", 0.8426, 0.0309, 0.9078], ["Si", 0.82, 0.5047, 0.948], ["Si", 0.6853, 0.8819, 0.9008], ["O", 0.7869, 0.8216, 0.6983], ["Si", 0.0342, 0.1242, 0.8256], ["Zr", 0.5198, 0.2718, 0.7075], ["Si", 0.6381, 0.0766, 0.6689], ["O", 0.688, 0.8322, 0.9668], ["O", 0.4265, 0.3443, 0.8014], ["Si", 0.2185, 0.7161, 0.9378], ["Si", 0.5588, 0.1462, 0.7753], ["O", 0.9993, 0.6208, 0.7529], ["N", 0.9148, 0.835, 0.7509], ["Si", 0.659, 0.6452, 0.8849], ["Si", 0.4659, 0.9865, 0.9225], ["O", 0.578, 0.9336, 0.9131], ["Si", 0.073, 0.3983, 0.67], ["Si", 0.2112, 0.1952, 0.9479], ["Si", 0.0389, 0.3717, 0.7947], ["Zr", 0.5314, 0.3392, 0.9238], ["Si", 0.1147, 0.7711, 0.6878], ["N", 0.6161, 0.7713, 0.8694], ["O", 0.4589, 0.6111, 0.7856], ["O", 0.4307, 0.5177, 0.8422], ["O", 0.9593, 0.9763, 0.6476], ["N", 0.6641, 0.3573, 0.9614], ["O", 0.3779, 0.7058, 0.647], ["O", 0.1648, 0.8007, 0.6512], ["N", 0.8172, 0.6566, 0.9635], ["O", 0.4538, 0.011, 0.7962], ["O", 0.784, 0.1356, 0.6479], ["Si", 0.3159, 0.3304, 0.6592], ["O", 0.9517, 0.7895, 0.8093], ["O", 0.0322, 0.2862, 0.9243], ["O", 0.3315, 0.5252, 0.7375], ["O", 0.7057, 0.3815, 0.6486], ["O", 0.0525, 0.0598, 0.7927], ["O", 0.1966, 0.4049, 0.7835], ["O", 0.041, 0.8739, 0.6896], ["O", 0.0401, 0.7096, 0.882], ["O", 0.1695, 0.8901, 0.7708], ["O", 0.6567, 0.812, 0.6448], ["O", 0.3296, 0.1894, 0.6494], ["Zr", 0.8358, 0.2139, 0.7315], ["O", 0.4966, 0.6479, 0.6918], ["Si", 0.1721, 0.7573, 0.7512], ["Si", 0.0288, 0.9012, 0.7813], ["N", 0.6628, 0.5471, 0.7685], ["O", 0.9422, 0.3378, 0.7649], ["O", 0.1072, 0.4131, 0.8727], ["O", 0.6479, 0.1829, 0.696], ["N", 0.3166, 0.6567, 0.9613], ["Si", 0.8095, 0.8863, 0.7331], ["Si", 0.9216, 0.1254, 0.9371], ["Si", 0.3075, 0.5653, 0.7703], ["O", 0.6559, 0.7961, 0.7509], ["O", 0.2944, 0.2496, 0.9175], ["O", 0.9286, 0.972, 0.844], ["N", 0.7882, 0.4971, 0.9116], ["N", 0.4954, 0.2407, 0.7512], ["N", 0.5131, 0.5387, 0.9604], ["Si", 0.3728, 0.3456, 0.8354], ["O", 0.2297, 0.3566, 0.9651], ["N", 0.0786, 0.5166, 0.8184], ["Zr", 0.834, 0.6209, 0.7375], ["O", 0.1078, 0.5673, 0.9198], ["Si", 0.8751, 0.5706, 0.8791], ["Si", 0.7906, 0.5257, 0.672], ["Si", 0.419, 0.1246, 0.8722], ["N", 0.7129, 0.7496, 0.9162], ["N", 0.2268, 0.8003, 0.7155], ["O", 0.5825, 0.9222, 0.6853], ["O", 0.5401, 0.4853, 0.8949]]}, "structure_after_r2scan": {"lattice_angstrom": [[9.228, 5.328, 0.0], [-9.228, 5.328, 0.0], [0.0, 0.0, 44.814]], "sites_fractional": [["Si", 0.0053, 0.4951, 0.6117], ["Si", 0.1639, 0.8236, 0.6149], ["Si", 0.9936, 0.9952, 0.6119], ["Si", 0.1602, 0.3288, 0.6104], ["Si", 0.3404, 0.6727, 0.6115], ["Si", 0.3318, 0.1644, 0.6114], ["Si", 0.4943, 0.4951, 0.6095], ["Si", 0.6639, 0.8288, 0.6091], ["Si", 0.4991, 0.0068, 0.6103], ["Si", 0.675, 0.3434, 0.6123], ["Si", 0.8322, 0.6682, 0.6125], ["Si", 0.8211, 0.1574, 0.6118], ["C", 0.169, 0.6643, 0.5983], ["C", 0.3268, 0.9953, 0.5989], ["C", 0.164, 0.163, 0.5978], ["C", 0.3297, 0.4999, 0.5969], ["C", 0.502, 0.8393, 0.5966], ["C", 0.5014, 0.3308, 0.5975], ["C", 0.6636, 0.6615, 0.5967], ["C", 0.8304, 0.9974, 0.597], ["C", 0.6659, 0.1722, 0.5971], ["C", 0.8407, 0.505, 0.5982], ["C", 0.0011, 0.8321, 0.5988], ["C", 0.9924, 0.3244, 0.5976], ["Si", 0.167, 0.6664, 0.5558], ["Si", 0.3312, 0.9986, 0.5559], ["Si", 0.1659, 0.1654, 0.5555], ["Si", 0.3324, 0.5004, 0.5551], ["Si", 0.5002, 0.8346, 0.5549], ["Si", 0.5007, 0.3324, 0.5553], ["Si", 0.6662, 0.6653, 0.555], ["Si", 0.833, 1.0, 0.5551], ["Si", 0.6669, 0.1683, 0.5552], ["Si", 0.835, 0.5012, 0.5557], ["Si", 0.0007, 0.8329, 0.5561], ["Si", 0.9981, 0.3312, 0.5554], ["C", 0.1667, 0.5, 0.5414], ["C", 0.3333, 0.8333, 0.5414], ["C", 0.1667, 1.0, 0.5414], ["C", 0.3333, 0.3333, 0.5414], ["C", 0.5, 0.6667, 0.5414], ["C", 0.5, 0.1667, 0.5414], ["C", 0.6667, 0.5, 0.5414], ["C", 0.8333, 0.8333, 0.5414], ["C", 0.6667, 1.0, 0.5414], ["C", 0.8333, 0.3333, 0.5414], ["C", 0.0, 0.6667, 0.5414], ["C", 0.0, 0.1667, 0.5414], ["Si", 0.1667, 0.5, 0.4991], ["Si", 0.3333, 0.8333, 0.4991], ["Si", 0.1667, 1.0, 0.4991], ["Si", 0.3333, 0.3333, 0.4991], ["Si", 0.5, 0.6667, 0.4991], ["Si", 0.5, 0.1667, 0.4991], ["Si", 0.6667, 0.5, 0.4991], ["Si", 0.8333, 0.8333, 0.4991], ["Si", 0.6667, 1.0, 0.4991], ["Si", 0.8333, 0.3333, 0.4991], ["Si", 0.0, 0.6667, 0.4991], ["Si", 0.0, 0.1667, 0.4991], ["C", 0.1667, 0.6667, 0.4851], ["C", 0.3333, 0.0, 0.4851], ["C", 0.1667, 0.1667, 0.4851], ["C", 0.3333, 0.5, 0.4851], ["C", 0.5, 0.8333, 0.4851], ["C", 0.5, 0.3333, 0.4851], ["C", 0.6667, 0.6667, 0.4851], ["C", 0.8333, 0.0, 0.4851], ["C", 0.6667, 0.1667, 0.4851], ["C", 0.8333, 0.5, 0.4851], ["C", 0.0, 0.8333, 0.4851], ["C", 0.0, 0.3333, 0.4851], ["Si", 0.1667, 0.6667, 0.4429], ["Si", 0.3333, 0.0, 0.4429], ["Si", 0.1667, 0.1667, 0.4429], ["Si", 0.3333, 0.5, 0.4429], ["Si", 0.5, 0.8333, 0.4429], ["Si", 0.5, 0.3333, 0.4429], ["Si", 0.6667, 0.6667, 0.4429], ["Si", 0.8333, 0.0, 0.4429], ["Si", 0.6667, 0.1667, 0.4429], ["Si", 0.8333, 0.5, 0.4429], ["Si", 0.0, 0.8333, 0.4429], ["Si", 0.0, 0.3333, 0.4429], ["C", 1.0, 0.5, 0.429], ["C", 0.1667, 0.8333, 0.429], ["C", 0.0, 0.0, 0.429], ["C", 0.1667, 0.3333, 0.429], ["C", 0.3333, 0.6667, 0.429], ["C", 0.3333, 0.1667, 0.429], ["C", 0.5, 0.5, 0.429], ["C", 0.6667, 0.8333, 0.429], ["C", 0.5, 1.0, 0.429], ["C", 0.6667, 0.3333, 0.429], ["C", 0.8333, 0.6667, 0.429], ["C", 0.8333, 0.1667, 0.429], ["Si", 1.0, 0.5, 0.3868], ["Si", 0.1667, 0.8333, 0.3868], ["Si", 0.0, 0.0, 0.3868], ["Si", 0.1667, 0.3333, 0.3868], ["Si", 0.3333, 0.6667, 0.3868], ["Si", 0.3333, 0.1667, 0.3868], ["Si", 0.5, 0.5, 0.3868], ["Si", 0.6667, 0.8333, 0.3868], ["Si", 0.5, 1.0, 0.3868], ["Si", 0.6667, 0.3333, 0.3868], ["Si", 0.8333, 0.6667, 0.3868], ["Si", 0.8333, 0.1667, 0.3868], ["C", 0.1667, 0.6667, 0.3727], ["C", 0.3333, 0.0, 0.3727], ["C", 0.1667, 0.1667, 0.3727], ["C", 0.3333, 0.5, 0.3727], ["C", 0.5, 0.8333, 0.3727], ["C", 0.5, 0.3333, 0.3727], ["C", 0.6667, 0.6667, 0.3727], ["C", 0.8333, 0.0, 0.3727], ["C", 0.6667, 0.1667, 0.3727], ["C", 0.8333, 0.5, 0.3727], ["C", 0.0, 0.8333, 0.3727], ["C", 0.0, 0.3333, 0.3727], ["H", 0.1667, 0.6667, 0.3488], ["H", 0.3333, 0.0, 0.3488], ["H", 0.1667, 0.1667, 0.3488], ["H", 0.3333, 0.5, 0.3488], ["H", 0.5, 0.8333, 0.3488], ["H", 0.5, 0.3333, 0.3488], ["H", 0.6667, 0.6667, 0.3488], ["H", 0.8333, 0.0, 0.3488], ["H", 0.6667, 0.1667, 0.3488], ["H", 0.8333, 0.5, 0.3488], ["H", 0.0, 0.8333, 0.3488], ["H", 0.0, 0.3333, 0.3488], ["Si", 0.9919, 0.4986, 0.0006], ["Si", 0.1648, 0.8259, 0.9981], ["Si", 0.004, 0.0111, 0.9972], ["Si", 0.1753, 0.3379, 0.0024], ["Si", 0.3303, 0.6682, 0.0003], ["Si", 0.334, 0.1648, 0.0028], ["Si", 0.5046, 0.5053, 0.0008], ["Si", 0.6705, 0.8352, 0.0025], ["Si", 0.4973, 0.9993, 0.9967], ["Si", 0.6635, 0.3348, 0.9988], ["Si", 0.8338, 0.6659, 0.0014], ["Si", 0.8302, 0.1638, 0.9984], ["C", 0.1629, 0.6635, 0.0145], ["C", 0.3319, 0.9954, 0.0132], ["C", 0.1682, 0.1684, 0.015], ["C", 0.3373, 0.5055, 0.0149], ["C", 0.5003, 0.8356, 0.0129], ["C", 0.4989, 0.3347, 0.0143], ["C", 0.6684, 0.6679, 0.016], ["C", 0.8368, 0.0039, 0.0141], ["C", 0.6646, 0.166, 0.012], ["C", 0.83, 0.4986, 0.0159], ["C", 0.0033, 0.8391, 0.0114], ["C", 0.0012, 0.3328, 0.0119], ["Si", 0.1657, 0.6661, 0.0562], ["Si", 0.3331, 0.9982, 0.0557], ["Si", 0.1661, 0.1662, 0.0567], ["Si", 0.3344, 0.5013, 0.0567], ["Si", 0.4998, 0.8342, 0.0556], ["Si", 0.5005, 0.3342, 0.0563], ["Si", 0.6667, 0.6661, 0.057], ["Si", 0.8348, 0.001, 0.056], ["Si", 0.6659, 0.166, 0.0551], ["Si", 0.8324, 0.4995, 0.0567], ["Si", 0.0012, 0.8352, 0.0551], ["Si", 0.9999, 0.333, 0.0556], ["C", 0.1667, 0.5, 0.0701], ["C", 0.3333, 0.8333, 0.0701], ["C", 0.1667, 1.0, 0.0701], ["C", 0.3333, 0.3333, 0.0701], ["C", 0.5, 0.6667, 0.0701], ["C", 0.5, 0.1667, 0.0701], ["C", 0.6667, 0.5, 0.0701], ["C", 0.8333, 0.8333, 0.0701], ["C", 0.6667, 1.0, 0.0701], ["C", 0.8333, 0.3333, 0.0701], ["C", 0.0, 0.6667, 0.0701], ["C", 0.0, 0.1667, 0.0701], ["Si", 0.1667, 0.5, 0.1124], ["Si", 0.3333, 0.8333, 0.1124], ["Si", 0.1667, 1.0, 0.1124], ["Si", 0.3333, 0.3333, 0.1124], ["Si", 0.5, 0.6667, 0.1124], ["Si", 0.5, 0.1667, 0.1124], ["Si", 0.6667, 0.5, 0.1124], ["Si", 0.8333, 0.8333, 0.1124], ["Si", 0.6667, 1.0, 0.1124], ["Si", 0.8333, 0.3333, 0.1124], ["Si", 0.0, 0.6667, 0.1124], ["Si", 0.0, 0.1667, 0.1124], ["C", 0.1667, 0.6667, 0.1264], ["C", 0.3333, 0.0, 0.1264], ["C", 0.1667, 0.1667, 0.1264], ["C", 0.3333, 0.5, 0.1264], ["C", 0.5, 0.8333, 0.1264], ["C", 0.5, 0.3333, 0.1264], ["C", 0.6667, 0.6667, 0.1264], ["C", 0.8333, 0.0, 0.1264], ["C", 0.6667, 0.1667, 0.1264], ["C", 0.8333, 0.5, 0.1264], ["C", 0.0, 0.8333, 0.1264], ["C", 0.0, 0.3333, 0.1264], ["Si", 0.1667, 0.6667, 0.1686], ["Si", 0.3333, 0.0, 0.1686], ["Si", 0.1667, 0.1667, 0.1686], ["Si", 0.3333, 0.5, 0.1686], ["Si", 0.5, 0.8333, 0.1686], ["Si", 0.5, 0.3333, 0.1686], ["Si", 0.6667, 0.6667, 0.1686], ["Si", 0.8333, 0.0, 0.1686], ["Si", 0.6667, 0.1667, 0.1686], ["Si", 0.8333, 0.5, 0.1686], ["Si", 0.0, 0.8333, 0.1686], ["Si", 0.0, 0.3333, 0.1686], ["C", 1.0, 0.5, 0.1825], ["C", 0.1667, 0.8333, 0.1825], ["C", 0.0, 0.0, 0.1825], ["C", 0.1667, 0.3333, 0.1825], ["C", 0.3333, 0.6667, 0.1825], ["C", 0.3333, 0.1667, 0.1825], ["C", 0.5, 0.5, 0.1825], ["C", 0.6667, 0.8333, 0.1825], ["C", 0.5, 1.0, 0.1825], ["C", 0.6667, 0.3333, 0.1825], ["C", 0.8333, 0.6667, 0.1825], ["C", 0.8333, 0.1667, 0.1825], ["Si", 1.0, 0.5, 0.2247], ["Si", 0.1667, 0.8333, 0.2247], ["Si", 0.0, 0.0, 0.2247], ["Si", 0.1667, 0.3333, 0.2247], ["Si", 0.3333, 0.6667, 0.2247], ["Si", 0.3333, 0.1667, 0.2247], ["Si", 0.5, 0.5, 0.2247], ["Si", 0.6667, 0.8333, 0.2247], ["Si", 0.5, 1.0, 0.2247], ["Si", 0.6667, 0.3333, 0.2247], ["Si", 0.8333, 0.6667, 0.2247], ["Si", 0.8333, 0.1667, 0.2247], ["C", 0.1667, 0.6667, 0.2388], ["C", 0.3333, 0.0, 0.2388], ["C", 0.1667, 0.1667, 0.2388], ["C", 0.3333, 0.5, 0.2388], ["C", 0.5, 0.8333, 0.2388], ["C", 0.5, 0.3333, 0.2388], ["C", 0.6667, 0.6667, 0.2388], ["C", 0.8333, 0.0, 0.2388], ["C", 0.6667, 0.1667, 0.2388], ["C", 0.8333, 0.5, 0.2388], ["C", 0.0, 0.8333, 0.2388], ["C", 0.0, 0.3333, 0.2388], ["H", 0.1667, 0.6667, 0.2627], ["H", 0.3333, 0.0, 0.2627], ["H", 0.1667, 0.1667, 0.2627], ["H", 0.3333, 0.5, 0.2627], ["H", 0.5, 0.8333, 0.2627], ["H", 0.5, 0.3333, 0.2627], ["H", 0.6667, 0.6667, 0.2627], ["H", 0.8333, 0.0, 0.2627], ["H", 0.6667, 0.1667, 0.2627], ["H", 0.8333, 0.5, 0.2627], ["H", 0.0, 0.8333, 0.2627], ["H", 0.0, 0.3333, 0.2627], ["N", 0.8276, 0.676, 0.6511], ["O", 0.213, 0.5064, 0.6913], ["O", 0.3059, 0.4946, 0.9147], ["N", 0.9718, 0.2347, 0.8236], ["O", 0.8217, 0.1434, 0.962], ["O", 0.4997, 0.0379, 0.8533], ["Si", 0.9047, 0.8405, 0.6713], ["N", 0.4208, 0.7533, 0.8268], ["N", 0.7961, 0.6485, 0.8613], ["N", 0.0319, 0.0717, 0.9583], ["Si", 0.1343, 0.4317, 0.9076], ["N", 0.4985, 0.1352, 0.907], ["Si", 0.4198, 0.9144, 0.8282], ["O", 0.2054, 0.2215, 0.8384], ["N", 0.6898, 0.7428, 0.8146], ["Si", 0.9988, 0.3856, 0.8466], ["Si", 0.5228, 0.7673, 0.6682], ["O", 0.5038, 0.037, 0.6464], ["Si", 0.3537, 0.5217, 0.9489], ["Si", 0.5318, 0.6888, 0.836], ["Si", 0.2328, 0.6734, 0.8151], ["O", 0.3521, 0.3532, 0.6952], ["O", 0.882, 0.426, 0.8606], ["N", 0.6836, 0.4715, 0.7034], ["O", 0.6525, 0.2833, 0.7957], ["O", 0.0234, 0.4761, 0.6476], ["N", 0.1621, 0.3211, 0.6492], ["N", 0.2597, 0.6759, 0.7752], ["O", 0.9513, 0.2955, 0.6937], ["Si", 0.5671, 0.3636, 0.7812], ["O", 0.2493, 0.9981, 0.8743], ["O", 0.1637, 0.7915, 0.9621], ["O", 0.4636, 0.4668, 0.6455], ["N", 0.3003, 0.8325, 0.9099], ["O", 0.9579, 0.4955, 0.9651], ["O", 0.4515, 0.2641, 0.8577], ["Si", 0.6892, 0.6884, 0.9508], ["Si", 0.2045, 0.8271, 0.8752], ["Si", 0.3544, 0.5112, 0.7043], ["O", 0.8822, 0.0493, 0.7325], ["O", 0.3254, 0.1622, 0.9663], ["O", 0.9513, 0.5982, 0.6902], ["Si", 0.6347, 0.6719, 0.7798], ["O", 0.4772, 0.9891, 0.9603], ["Si", 0.8471, 0.7853, 0.8339], ["N", 0.2342, 0.8105, 0.837], ["O", 0.6541, 0.0907, 0.7543], ["O", 0.8404, 0.0256, 0.9079], ["Si", 0.8201, 0.4982, 0.9479], ["Si", 0.6855, 0.8736, 0.9008], ["O", 0.7952, 0.8222, 0.6986], ["Si", 0.0413, 0.1131, 0.8257], ["Zr", 0.5233, 0.2731, 0.7084], ["Si", 0.6367, 0.0737, 0.6692], ["O", 0.6932, 0.8286, 0.9668], ["O", 0.4337, 0.3323, 0.8026], ["Si", 0.2173, 0.7082, 0.938], ["Si", 0.562, 0.1347, 0.7753], ["O", 0.0015, 0.6047, 0.7536], ["N", 0.9239, 0.8259, 0.7511], ["Si", 0.6636, 0.6388, 0.8849], ["Si", 0.466, 0.9764, 0.923], ["O", 0.5761, 0.9192, 0.9147], ["Si", 0.0768, 0.394, 0.6711], ["Si", 0.2099, 0.1898, 0.9475], ["Si", 0.0439, 0.3597, 0.7945], ["Zr", 0.533, 0.3307, 0.9233], ["Si", 0.1153, 0.7634, 0.6875], ["N", 0.618, 0.763, 0.8696], ["O", 0.4639, 0.6004, 0.7875], ["O", 0.4356, 0.508, 0.8429], ["O", 0.9628, 0.9758, 0.6479], ["N", 0.663, 0.3519, 0.9614], ["O", 0.3754, 0.7008, 0.6475], ["O", 0.1653, 0.7961, 0.6509], ["N", 0.8155, 0.6486, 0.9636], ["O", 0.4574, 0.0003, 0.7964], ["O", 0.7818, 0.1316, 0.648], ["Si", 0.3191, 0.3263, 0.6593], ["O", 0.9568, 0.7773, 0.8095], ["O", 0.0345, 0.2797, 0.9244], ["O", 0.356, 0.5142, 0.7387], ["O", 0.7052, 0.3807, 0.6489], ["O", 0.0625, 0.0483, 0.7932], ["O", 0.1996, 0.3903, 0.7823], ["O", 0.0491, 0.873, 0.6893], ["O", 0.0434, 0.6996, 0.8819], ["O", 0.1756, 0.8745, 0.7713], ["O", 0.655, 0.809, 0.6451], ["O", 0.3295, 0.185, 0.6488], ["Zr", 0.8375, 0.2026, 0.7318], ["O", 0.4992, 0.6451, 0.6917], ["Si", 0.1744, 0.7405, 0.7512], ["Si", 0.0369, 0.8893, 0.7816], ["N", 0.6699, 0.5366, 0.7697], ["O", 0.9424, 0.3253, 0.7654], ["O", 0.1109, 0.4049, 0.8728], ["O", 0.6479, 0.1803, 0.6961], ["N", 0.3139, 0.649, 0.9616], ["Si", 0.8171, 0.8782, 0.7339], ["Si", 0.9204, 0.1198, 0.9372], ["Si", 0.3152, 0.5519, 0.7703], ["O", 0.6634, 0.783, 0.7514], ["O", 0.2947, 0.2427, 0.9174], ["O", 0.936, 0.9616, 0.8443], ["N", 0.7914, 0.4875, 0.9115], ["N", 0.5009, 0.2325, 0.7518], ["N", 0.5135, 0.5366, 0.9609], ["Si", 0.3787, 0.3363, 0.8362], ["O", 0.2314, 0.3521, 0.9654], ["N", 0.0857, 0.5053, 0.8182], ["Zr", 0.84, 0.6122, 0.7384], ["O", 0.1077, 0.5586, 0.9201], ["Si", 0.8785, 0.561, 0.8789], ["Si", 0.7902, 0.5248, 0.6723], ["Si", 0.4229, 0.1139, 0.8724], ["N", 0.7162, 0.744, 0.9162], ["N", 0.2219, 0.7796, 0.7153], ["O", 0.5821, 0.9194, 0.6857], ["O", 0.544, 0.4799, 0.8956]]}, "definitions": "The barrier for holes is the channel's valence edge less the insulator's, and that for electrons is the insulator's conduction edge less the channel's. By our own rule, the glass's valence edge passes over one filled level for every 20 anions, which in oxides usually puts it 0.2 to 0.7 eV under the highest, and with nitrogen can put it further. Its conduction edge passes over up to as many empty levels that are spread over fewer than ten atoms.", "run_times": ["r²SCAN and HSE06 on the channel's crystal (8 atoms): 8 s on 16 vCPUs (Intel Xeon).", "melt, quench and vibrations of the glass with PET-MAD, 6 runs (115 atoms): 2,120 to 2,953 s each on 4 vCPUs (AMD EPYC).", "r²SCAN relaxation of the glass in the DFT code, 5 runs (115 atoms): 186 to 619 s each on 16 vCPUs (Intel Xeon).", "levels of the glass in the DFT code, once with HSE06 and twice with dielectric-dependent PBE0, 5 runs (115 atoms): 243 to 343 s each on 16 vCPUs (Intel Xeon).", "r²SCAN relaxation of the glass in the DFT code, with no result: 742 s on 16 vCPUs (Intel Xeon).", "melt and quench of the insulator on the channel with PET-MAD, 10 runs (288 atoms): 856 to 1,780 s each on 16 vCPUs (AMD EPYC, Intel Xeon).", "r²SCAN relaxation of the stack in the DFT code, 10 runs (384 atoms): 138 to 563 s each on 16 vCPUs (AMD EPYC, Intel Xeon)."]}